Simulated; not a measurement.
{"formula": "ScAsO4", "space_group": "Cmcm", "property": "elastic stiffness", "method": {"name": "r²SCAN, from the stresses under strains of about 1% with the atoms relaxed, at 0 K", "program": "dft", "known_error": "In our tests of r²SCAN on semiconductors and insulators without moments, the bulk modulus was typically 6% from the measured one (167 crystals), and the shear modulus 4%, mostly too high (57)."}, "notes": ["The constants are the independent ones, in Voigt's notation, with x along a and y in the plane of a and b.", "The first three moduli are a polycrystal's, as Hill's means of Reuss's and Voigt's bounds, and they give the sound speeds and the Debye temperature. The hydrostatic bulk modulus is a single crystal's, in the limit of zero pressure. The minimum conductivity is Cahill's estimate of what vibrations alone would carry in the same solid fully disordered, at high temperature, and isn't the crystal's.", "An elastically stable crystal can still have unstable vibrations.", "The remaining notes are on the crystal's structure and ground state.", "The gap in r²SCAN is typically 20 to 30% too narrow, by our tests."], "caution": "The crystal's structure or ground state is in some doubt; see the notes after the results.", "values": {"bulk_modulus_GPa": 87.1, "shear_modulus_GPa": 52.4, "young_modulus_GPa": 131, "poisson_ratio": 0.25, "elastically_stable": true, "elastic_constants_GPa": {"C11": 247, "C12": 72.8, "C13": 62.8, "C22": 101, "C23": 45.4, "C33": 140, "C44": 75.8, "C55": 64.8, "C66": 37.3}, "density_g_per_cm3": 3.99, "hydrostatic_bulk_modulus_GPa": 79.7, "bulk_modulus_bounds_GPa": [79.7, 94.4], "shear_modulus_bounds_GPa": [48.8, 56.0], "universal_anisotropy_index": 0.92, "bulk_over_shear_modulus": 1.66, "young_moduli_along_x_y_z_GPa": [187, 73.6, 115], "linear_compressibilities_along_x_y_z_per_TPa": [0.75, 7.39, 4.4], "longitudinal_sound_speed_km_per_s": 6.27, "transverse_sound_speed_km_per_s": 3.62, "mean_sound_speed_km_per_s": 4.02, "debye_temperature_K": 513, "minimum_lattice_thermal_conductivity_W_per_m_K": 1.4}, "structure": {"cell": {"a": 5.533, "b": 8.27, "c": 6.686}, "sites": [["Sc", "4a", 0, 0, 0], ["As", "4c", 0, 0.3527, 0.25], ["O", "8f", 0, 0.2437, 0.0415], ["O", "8g", 0.248, 0.9737, 0.25]], "relaxed_in": "r²SCAN", "starting_structure": "a calculated one from the Alexandria database"}, "ground_state": {"method": "r²SCAN", "program": "dft", "energy_above_hull_meV_per_atom": 38, "magnetic_order": "none"}, "notes_on_the_results": {"notes": ["The remaining notes are on the crystal's structure and ground state.", "The crystal lies 38 meV per atom above another structure of this formula, one from the Materials Project in space group I4_1/amd."]}, "run_times": {"this_property": ["r²SCAN relaxation in a fixed cell for the elastic constants, 7 runs (12 atoms, 144 k-points): from 7 s to 21 s (both of those: 5 steps) on 16 vCPUs, summing to 94 s."]}}